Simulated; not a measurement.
{"formula": "KNpS3", "space_group": "Pm-3m", "property": "magnetic ground state among collinear orders", "method": {"name": "r²SCAN+rVV10", "program": "dft", "known_error": "On compounds of Ce, Yb and the actinides in our tests, it told rightly whether a magnet has a net moment or is an antiferromagnet in 29 of 41, and gave moments to 30 of 43 that have no magnetic order."}, "notes": ["The moments are spins alone, and a site's is that within a sphere whose radius is about 0.4 of its atom's shortest bond.", "The values with spin–orbit coupling rest on a further run, with no atom moved and the spins started along c. All the others leave it out. A small change in an actinide's spin doesn't show that the coupling matters little.", "The polarisation is averaged over about 0.1 eV.", "A partly filled 5f shell has several states in r²SCAN, and a calculation can end in one that is up to 0.1 eV per atom above the lowest, with another gap and another ranking of the magnetic orders.", "The moments on neptunium are the spins alone, without the orbital moment, which opposes the spin and is usually as large or larger. The real moments on neptunium, and their order, may be quite different, or they may vanish.", "r²SCAN+rVV10 can give a metal moments that are too large, or that the real one lacks, and can choose the wrong order."], "caution": "Some of these results are doubtful; see the notes after them.", "structure": {"cell": {"a": 5.15}, "sites": [["K", "1a", 0, 0, 0], ["Np", "1b", 0.5, 0.5, 0.5], ["S", "3c", 0, 0.5, 0.5]], "relaxed_in": "r²SCAN+rVV10", "starting_structure": "a calculated one from the Alexandria database"}, "values": {"magnetic_order": "ferromagnetic", "kind_of_order_is_decided_in_this_method": true, "net_moment_μB_per_formula_unit": 2.0, "magnetisation_T": 0.17, "site_moments_μB": {"Np": 2.31, "S": -0.15}, "spin_polarisation_at_fermi_level_percent": 100, "whole_band_gap_of_the_insulating_spin_eV": 1.38, "with_spin_orbit": {"sizes_of_spin_moments_μB": {"Np": 2.1, "S": 0.13}, "net_spin_moment_μB_per_formula_unit": 1.86}, "without_it_on_the_same_k_points": {"sizes_of_spin_moments_μB": {"Np": 2.31, "S": 0.15}, "net_spin_moment_μB_per_formula_unit": 2.0}, "list_of_orders": [{"order": "parallel spins", "energy_meV_per_magnetic_atom": 0}, {"order": "spins opposed in 1/3 of the Np–Np pairs at 5.15 Å", "energy_meV_per_magnetic_atom": 107}, {"order": "spins opposed in 2/3 of the Np–Np pairs at 5.15 Å", "energy_meV_per_magnetic_atom": 148}, {"order": "spins opposed in all of the Np–Np pairs at 5.15 Å", "energy_meV_per_magnetic_atom": 214}]}, "ground_state": {"method": "r²SCAN+rVV10", "program": "dft", "energy_above_hull_meV_per_atom": 186}, "notes_on_the_results": {"notes": ["By their coarse meshes of k-points, the list's energies can be several meV off.", "The pairs that S bridges at over 140° are Np–S–Np at 5.15 Å (180°).", "This is the lowest state found from 14 collinear starts. The list's distances and energies, per Np, are from rougher runs with fewer k-points, on one structure close to the final one. With the two compared states relaxed and with the full k-points, the best other state (spins opposed in 1/6 of the pairs at 5.15 Å) lies 7.7 meV per Np higher.", "Parallel spins gain 14.4 meV per Np on leaving the crystal's symmetry, under which the electrons share a degenerate level's orbitals equally. That comes from filling some of those orbitals rather than others, together with the distortion, and mostly from the filling if the atoms hardly move.", "Spin–orbit coupling, which the search of orders leaves out, splits an f shell's levels by itself, so the real crystal may gain nothing by distorting.", "It is a half-metal, with its gap in the minority spin. r²SCAN puts the filled 5f levels of neptunium too high and the empty ones too low, which can close a gap, and then makes its magnetic order and spin polarisation unreliable."]}}